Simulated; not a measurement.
{"formula": "Li5Sn2", "space_group": "R-3m", "property": "orbital make-up of the electronic states", "method": {"name": "r²SCAN, with Löwdin's projections of the states", "program": "our DFT code", "known_error": "In our tests on 61 crystals, our DFT code and VASP agreed within 0.05 eV on a centre and 1 point on a share nine times in ten, but another choice of orbitals often changes a share by 10 to 60% of itself, and typically moves a centre by 0.1 eV, or by 0.3 for an early metal's d and 0.7 for a metal's p."}, "notes": ["Our DFT code projects the states on free atoms' orbitals, made orthogonal by Löwdin's method, and our own script averages over energy, so counts and shares are approximate.", "A shell's centre is the mean energy of the middle 80% of its filled states, over all its element's atoms, and its marks are the means around their 10% and 90% points. Its count includes its share of the bonds, so a formally empty shell has one too.", "Energies are from the Fermi level, and states are counted down to −17 eV. A shell may have gaps between its marks, so its centre is a mean and needn't be a level. Weight in a distant band can pull a mark far out, and the centre too.", "Densities of states are of both spins, and are converged to about 5%, except beside narrow peaks and in dips. Those at the Fermi level are averaged over about 0.1 eV, so beside a steep edge they take in its tail.", "The rest of the states lies in shells that aren't named, such as most elements' outer s, or in no orbital, as between the atoms. Most metals' empty p shells aren't projected on, so their neighbours' counts and shares take in part of that weight.", "These states are calculated without spin–orbit coupling, which would split Sn 5p."], "values": {"filled_shells": {"Sn 5s": {"electrons_per_atom": 1.5, "centre_eV": -7.45, "lower_mark_eV": -8.8, "upper_mark_eV": -4.5}, "Sn 5p": {"electrons_per_atom": 3.7, "centre_eV": -2.15, "lower_mark_eV": -4.1, "upper_mark_eV": -0.7}}, "states_at_the_fermi_level_per_eV_per_atom": 0.15, "mean_states_per_eV_per_atom_in_ranges_from_the_fermi_level": {"−1.5 to 0 eV": 0.25, "−0.3 to 0 eV": 0.16, "0 to 0.3 eV": 0.16, "0 to 1.5 eV": 0.19}, "shares_at_the_fermi_level_percent": {"Sn 5p": 80, "Sn 5s": 2, "the rest": 18}, "states_at_the_fermi_level_per_eV_per_atom_of_its_element": {"Sn 5s": 0.013, "Sn 5p": 0.43}}, "structure": {"cell": {"a": 4.713, "c": 19.692}, "sites": [["Li", "3a", 0, 0, 0], ["Li", "6c", 0, 0, 0.1455], ["Li", "6c", 0, 0, 0.2865], ["Sn", "6c", 0, 0, 0.4269]], "relaxed_in": "r²SCAN", "starting_structure": "a measured one from the Crystallography Open Database"}, "ground_state": {"method": "r²SCAN", "program": "our DFT code", "energy_above_hull_meV_per_atom": 0, "magnetic_order": "none"}, "notes_on_the_results": {"notes": ["Within 1.5 eV of the Fermi level the density of states, per eV and atom and averaged over about 0.1 eV, is highest (0.41) at the lower end of that range. Within 1.5 eV of the Fermi level it is lowest (0.15) at +0.55 eV."]}, "run_times": {"this_property": ["Our DFT code, r²SCAN single point with density of states (7 atoms, 9×9×9 k-mesh, 17×17×17 k-mesh for the density of states): 11 s on 16 vCPUs (AMD EPYC)."]}}